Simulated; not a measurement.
{"defect": "interstitial H", "place": "4.4 Å into the amorphous Al₂O₃ from interface 1, the upper cation-terminated (001) face of InP under Al₂O₃", "stack": "Al₂O₃ on In-terminated InP(001)", "series": ["interstitial H in a stack of Al₂O₃ on In-terminated InP(001), by its depth at interface 2, the lower cation-terminated (001) face of InP under Al₂O₃"], "model": "The clean cell has 262 atoms and is 11.8 × 11.8 Å in the plane. It repeats 19 Å of InP and 13 Å of amorphous Al₂O₃, with no vacuum. The cell is a periodic stack of 19 Å of InP(001), at its own r²SCAN lattice in the plane, and 13 Å of amorphous Al₂O₃, of about 3.2 g/cm³. The channel's two faces have 34 In–O and 2 In–H bonds. The film has just enough oxygen to close every shell. The learned potentials NEP89 and PET-MAD melted the film and cooled it over about 140 ps, with restraints that kept the faces' chosen bonds, the layers and a small dipole, and kept it from crystallising. It was chosen from several such quenches for a clean gap and a weak field in the channel, in r²SCAN, as Al₂O₃ on cation-terminated In₀.₅Ga₀.₅As(001), whose elements were then changed. r²SCAN made and undid 12 defects in it, to let it settle, and relaxed its atoms and its period. A real interface has many local structures, and this is only one model. The disorder of so small a cell leaves a built-in field of about 0.5 V/nm in the film, in HSE06, which shifts its levels with depth.", "method": "Plane-wave PAW DFT in our DFT code, with waves that fade out about a cutoff of 510 eV and end at 561, the one k-point (¼, ¼, ¼) and 0.01 eV of Gaussian smearing. The meta-GGA r²SCAN and the screened hybrid HSE06 each relaxed all the atoms, at a fixed lattice. The learned potential PET-MAD, which knows no charge, relaxed 66 starts near this site and proposed 28 forms. Rough neutral single points, and then the relaxed states' orbitals, suggested which charges could be stable with the Fermi level between about -1.4 and 2.9 eV on HSE06's scale below. No charge past ±4 was tried, nor past ±2 in a cell that differs from the clean one only by an O atom or an added H. r²SCAN relaxed the likeliest forms, and some that were built by rule, with the charge +1, 0 or −1. In each charge that it held, it also relaxed any new form among the lowest two that another learned potential found from those forms and 32 or more distortions. That search had two rounds, whose starts and forms are counted together, repeats included. The second had more and other distortions, and handed up to twice as many forms to r²SCAN. HSE06 relaxed the lowest of them and further starts, with the charge +1, 0 or −1. Each charge's lowest state was then solved again, in every functional, with a free spin and a search for lower electronic states. A charge counts only if it stays at the defect. Its periodic images are removed by this study's own solution of Komsa and Pasquarello's model, with a Gaussian charge and a fitted dipole between layers of calculated permittivity, lined up at the far atoms. As a check, HSE06 relaxed each state again in a cell of twice the area, without that search. A layer's band edges are calculated apart, in the same functional on a k-mesh, and lined up by the potential at its inner atoms. They are the bulk material's, and lack a thin layer's confinement, though a monolayer's are those of the lone sheet. A crystal's have r²SCAN's shift from spin–orbit coupling, which nothing else has, and a glass's lie in the tails of its bands. No energy has vibrations or temperature.", "known_errors": "Against 10 measured levels of dangling bonds at Si and SiC under SiO₂, HSE06 was 0.58 eV off on average (28% of the gap). That failed our check, as it did no better between like cases than predicting no change. On Si its +1/0 levels were on average 0.31 eV too low (28%), and its 0/−1 levels 0.13 eV too high (12%). On SiC those of a C adatom over a second-layer C, which may not be the measured centre, were 2.01 eV too high (62%). Against 46 measured levels of main-group defects in bulk crystals, placed in the middle of such stacks' channels, HSE06 gave a value for 43, and was 0.13 eV off on average (7% of the gap). That missed our marks, but beat predicting no change between like cases. Against 24 measured levels of transition metals placed likewise, HSE06 was 0.18 eV off on average (13% of the gap). That passed our check. Against 9 measured levels in insulators, which are less surely assigned, HSE06 gave a value for 7, and was 0.54 eV off on average (8% of the insulator's calculated gap), mostly too low. That missed our marks, but beat predicting no change between like cases. Against 36 measured valence offsets at insulators, HSE06 was 0.73 eV off on average (36% of their size), mostly too low. That missed our marks, but beat predicting no change between like cases. HSE06's isotropic hyperfine couplings were a median of 22% from 9 measured ones. That missed our marks, but beat predicting no change between like cases. This stack's HSE06 barrier for electrons from the valence edge of InP into amorphous Al₂O₃, as a mean over its interfaces, is 0.16 eV (4%) over the median of 2 laboratories' measurements, which span 0.6 eV. A 4×4 k-mesh moved r²SCAN's formation energies of seven defects by up to 0.03 eV (about 1%) in a stack on Si that is 12 Å wide, and a Si vacancy's by 0.18 eV (about 5%) in one of 11 Å. The search for forms had one round unless the method says two, and it can miss a lower one, above all in a glass. After one round, a harder search put some charge over 0.1 eV lower in r²SCAN in 18 of 70 random defects, by 0.55 eV on average (19% of those formation energies) and up to 1.3. After two, a third round did so in 8 of 50 others, by 0.47 eV on average (23% of those formation energies) and up to 1.0. A state with fewer than two unpaired electrons had our DFT code's light search for lower electronic states, and its standard one lowered none of 180 such states. In 139 defects, VASP's r²SCAN levels on the same structures differed by 0.02 eV on average (0.8% of the first layer's HSE06 gap).", "notes": ["The defect may have further levels in its own layer's wider gap, since a charge whose orbital lies in the bands of InP can't be kept on it here.", "In charge +1 it lies 6.0 Å into the amorphous Al₂O₃ from interface 1, the upper cation-terminated (001) face of InP under Al₂O₃.", "At a level outside the gap of InP, one of the two charges would in time give its carrier to those bands. It stays at the defect here, since this thin cell's gap is wider or its own atoms hold it."], "conventions": "Edges, levels and orbitals count from each functional's own valence edge of InP, where that layer comes nearest to the defect. A formation energy has the Fermi level there, and exchanges atoms with H₂ molecules. Atoms keep their numbers in the clean stack. The near atoms' places count from the defect's centre, with z across the layers. Each is at its periodic image nearest that, so a bond may cross the cell's edge. An IAO charge is an atom's charge in our DFT code's intrinsic atomic orbitals. A distortion includes any shift of whole layers against each other, which so small a cell can exaggerate.", "band_edges_eV": {"HSE06": {"InP": {"valence": 0.0, "conduction": 1.32}, "amorphous Al₂O₃": {"valence": -1.51, "conduction": 3.92}}, "HISS": {"InP": {"valence": 0.0, "conduction": 1.7}, "amorphous Al₂O₃": {"valence": -1.97, "conduction": 4.54}}, "TASK": {"InP": {"valence": 0.0, "conduction": 1.78}, "amorphous Al₂O₃": {"valence": -1.04, "conduction": 5.08}}, "r²SCAN": {"InP": {"valence": 0.0, "conduction": 1.0}, "amorphous Al₂O₃": {"valence": -0.95, "conduction": 3.42}}, "G₀W₀ from HSE06, in the bulk crystal, on HSE06's scale, with no like correction to the defect's levels": {"known_error": "G₀W₀'s edges aren't shown to be better than the hybrids'. It has no vertex terms or vibrations, its gap of Si is 1.41 eV, or 26% over the 1.12 measured at room temperature, and a start from r²SCAN made seven crystals' gaps 6 to 15% narrower.", "InP": {"valence": -0.57, "conduction": 0.9}}}, "lowest held charges as the Fermi level rises through the gap of InP": {"HSE06": ["+1"], "HISS": ["+1"], "TASK": ["+1"], "r²SCAN": ["+1"]}, "charge_transition_levels": [{"charges": "+1/0", "eV": {"HSE06": 4.43, "HISS": 4.61, "TASK": 4.2, "r²SCAN": 3.95}, "against InP": {"over the conduction edge": ["HSE06", "HISS", "TASK", "r²SCAN"]}, "in_HSE06": {"both_charges_can_be_the_lowest": false, "mass_weighted_distortion_angstrom_root_u": 7.8, "note": "The two charges differ in their bonds, so the distortion and any relaxation energy include that rebonding, which may have a barrier.", "from the edges of InP, eV": {"over_valence": 4.43, "under_conduction": -3.11}, "from the edges of amorphous Al₂O₃, eV": {"over_valence": 5.95, "under_conduction": -0.51}, "eV in a cell of twice the area": 4.45}}, {"charges": "+1/−1", "eV": {"HSE06": 2.52, "HISS": 2.73, "TASK": 2.27, "r²SCAN": 2.15}, "against InP": {"over the conduction edge": ["HSE06", "HISS", "TASK", "r²SCAN"]}, "in_HSE06": {"both_charges_can_be_the_lowest": true, "mass_weighted_distortion_angstrom_root_u": 10.0, "note": "The two charges differ in their bonds, so the distortion and any relaxation energy include that rebonding, which may have a barrier.", "from the edges of InP, eV": {"over_valence": 2.52, "under_conduction": -1.2}, "from the edges of amorphous Al₂O₃, eV": {"over_valence": 4.03, "under_conduction": 1.41}, "eV in a cell of twice the area": 2.52}}, {"charges": "0/−1", "eV": {"HSE06": 0.6, "HISS": 0.84, "TASK": 0.34, "r²SCAN": 0.34}, "against InP": {"in the gap": ["HSE06", "HISS", "TASK", "r²SCAN"]}, "in_HSE06": {"both_charges_can_be_the_lowest": false, "mass_weighted_distortion_angstrom_root_u": 5.3, "note": "The two charges differ in their bonds, so the distortion and any relaxation energy include that rebonding, which may have a barrier.", "from the edges of InP, eV": {"over_valence": 0.6, "under_conduction": 0.72}, "from the edges of amorphous Al₂O₃, eV": {"over_valence": 2.12, "under_conduction": 3.32}, "eV in a cell of twice the area": 0.58}}], "U = E(q+1) + E(q−1) − 2E(q), in eV, by q": {"0": {"HSE06": -3.83, "HISS": -3.78, "TASK": -3.86, "r²SCAN": -3.62}}, "charge_states": [{"charge": "+1", "formation_energy_eV": {"HSE06": -2.11, "HISS": -2.31, "r²SCAN": -1.74}, "in_HSE06": {"net_spin_moment_mu_B": 0, "atoms": [{"atom": "H263", "bonds_angstrom": {"O132": 0.978}, "iao_charge": 0.39}, {"atom": "O132", "bonds_angstrom": {"H263": 0.978, "Al154": 1.785, "Al218": 1.951}, "bond_angles_degrees": [99.4, 111.6, 138.9], "iao_charge": -0.78, "iao_charge_in_the_clean_stack": -0.89}, {"atom": "Al152", "bonds_angstrom": {"O160": 1.746, "O189": 1.753, "O229": 1.773, "O131": 1.776}, "bond_angles_degrees": [88.0, 102.0, 106.1, 112.0, 119.9, 127.6], "iao_charge": 1.34, "iao_charge_in_the_clean_stack": 1.33}], "new_bonds_angstrom": {"O132–H263": 0.98, "Al218–O228": 2.07, "Al218–O254": 2.02}, "broken_bonds_angstrom": {"O132–Al152": 3.04}, "largest_move_of_a_host_atom_angstrom": {"within 5 Å": 0.74, "beyond": 0.17}, "included_correction_for_periodic_images_eV": 0.07, "near_atoms_angstrom": {"H263": [0.3, -2.13, 1.51], "O211": [-2.34, 0.84, -1.08], "O255": [0.82, -0.2, 2.61], "O173": [1.64, -1.58, -1.69], "O149": [1.79, 2.15, -0.92], "O230": [0.64, 2.47, 1.51], "O189": [1.94, -2.17, 0.94], "O250": [2.96, 0.13, 0.81], "O257": [-0.93, -2.85, -0.82], "Al138": [0.43, 3.08, -0.26], "Al174": [2.92, -1.25, -0.39], "O132": [-0.44, -2.46, 2.06], "O224": [-2.7, -1.64, 0.77], "O235": [0.13, 0.44, -3.26], "Al180": [-1.53, 1.02, -2.75], "Al222": [0.59, 1.5, 2.98], "Al196": [-3.39, -0.53, -0.43], "Al154": [-1.75, -3.15, 1.06], "Al218": [-0.24, -1.28, 3.6], "Al152": [2.01, -3.92, 1.04], "O229": [1.5, -4.4, -0.59], "O160": [1.32, -4.95, 2.27], "O131": [3.57, -4.73, 1.32]}}, "change of HSE06's formation energy in a cell of twice the area, eV": -0.02, "higher_forms_without_the_electronic_search": {"r²SCAN": [{"eV_higher": 0.77, "net_spin_moment_mu_B": 0, "new_bonds_angstrom": {"Al208–O239": 1.91, "O255–H263": 0.98}, "broken_bonds_angstrom": {"Al208–O255": 3.04, "O239–Al247": 2.68}}]}}, {"charge": "0", "formation_energy_eV": {"HSE06": 2.32, "HISS": 2.3, "r²SCAN": 2.21}, "in_HSE06": {"net_spin_moment_mu_B": 1, "atoms": [{"atom": "H263", "bonds_angstrom": {}, "iao_charge": 0.05}], "largest_move_of_a_host_atom_angstrom": {"within 5 Å": 0.03, "beyond": 0.01}, "hirshfeld_spins": {"H263": 0.75}, "hyperfine_couplings_MHz": [{"atom": "H263", "isotope": "H-1", "isotropic": 1438.6, "principal_values": [1436.9, 1439.2, 1439.6]}, {"atom": "O211", "isotope": "O-17", "isotropic": -12.5, "principal_values": [-20.0, -8.8, -8.8]}, {"atom": "O255", "isotope": "O-17", "isotropic": -9.4, "principal_values": [-15.8, -6.2, -6.2]}, {"atom": "O173", "isotope": "O-17", "isotropic": -5.1, "principal_values": [-9.1, -3.1, -3.0]}], "included_correction_for_periodic_images_eV": 0.0, "near_atoms_angstrom": {"H263": [0.0, 0.0, 0.0], "O255": [0.86, -0.24, 2.52], "O211": [-2.34, 0.83, -1.11], "O173": [1.66, -1.6, -1.7], "O230": [0.64, 2.43, 1.52], "O149": [1.81, 2.14, -0.93], "Al138": [0.45, 3.05, -0.26], "O189": [2.1, -2.11, 0.94], "O250": [3.04, 0.16, 0.77], "O224": [-2.62, -1.73, 0.7], "O257": [-0.97, -2.93, -0.94], "Al174": [2.97, -1.26, -0.4], "O235": [0.16, 0.44, -3.27], "Al180": [-1.51, 1.02, -2.76], "Al222": [0.58, 1.43, 3.0], "Al218": [-0.09, -1.65, 2.98], "Al196": [-3.34, -0.57, -0.46]}}, "change of HSE06's formation energy in a cell of twice the area, eV": 0.0}, {"charge": "−1", "formation_energy_eV": {"HSE06": 2.92, "HISS": 3.14, "r²SCAN": 2.55}, "in_HSE06": {"net_spin_moment_mu_B": 0, "atoms": [{"atom": "H263", "bonds_angstrom": {"Al245": 1.792, "Al138": 1.816}, "bond_angles_degrees": [98.6], "iao_charge": -0.27}, {"atom": "Al138", "bonds_angstrom": {"O217": 1.778, "O149": 1.799, "H263": 1.816, "O230": 1.822, "O139": 1.999}, "iao_charge": 1.25, "iao_charge_in_the_clean_stack": 1.33}, {"atom": "O167", "bonds_angstrom": {"Al130": 1.791, "Al241": 1.836, "Al210": 1.865}, "bond_angles_degrees": [98.8, 106.6, 144.9], "iao_charge": -0.92, "iao_charge_in_the_clean_stack": -0.9}], "new_bonds_angstrom": {"Al138–H263": 1.82, "Al245–H263": 1.79}, "broken_bonds_angstrom": {"Al138–O167": 2.86}, "largest_move_of_a_host_atom_angstrom": {"within 5 Å": 0.52, "beyond": 0.12}, "localised_orbitals": [{"eV": -0.78, "spin": "both", "filling": 1.0, "share_on_the_near_atoms": 0.47, "largest_shares": {"H263": 0.25, "O217": 0.06, "O211": 0.05, "O230": 0.04}}], "included_correction_for_periodic_images_eV": 0.07, "near_atoms_angstrom": {"H263": [-0.99, 1.48, 0.62], "Al138": [0.21, 2.71, 0.05], "O255": [0.9, -0.25, 2.56], "O211": [-2.41, 0.83, -1.24], "O173": [1.64, -1.62, -1.71], "O149": [1.68, 2.2, -0.86], "O230": [0.83, 2.42, 1.74], "O250": [3.03, 0.17, 0.75], "O189": [2.12, -2.11, 0.94], "O224": [-2.61, -1.72, 0.66], "O257": [-0.99, -2.94, -0.96], "Al174": [2.97, -1.27, -0.42], "O235": [0.15, 0.42, -3.3], "Al245": [-2.48, 2.24, -0.03], "Al180": [-1.53, 1.04, -2.81], "Al218": [-0.07, -1.65, 2.95], "Al196": [-3.34, -0.55, -0.5], "Al222": [0.66, 1.41, 3.15], "O217": [-1.22, 3.28, -0.83], "Al241": [2.37, 3.43, -2.07], "O139": [0.86, 4.56, 0.46], "O167": [0.8, 4.38, -2.21], "Al210": [-1.05, 4.24, -2.37], "Al130": [1.12, 5.61, -0.95]}}, "change of HSE06's formation energy in a cell of twice the area, eV": -0.02, "higher_forms_without_the_electronic_search": {"HSE06": [{"eV_higher": 0.06, "net_spin_moment_mu_B": 0, "new_bonds_angstrom": {"In8–O175": 2.48, "O146–Al245": 2.08, "Al166–H263": 1.87, "Al220–O228": 2.02}}], "r²SCAN": [{"eV_higher": 0.04, "net_spin_moment_mu_B": 0, "new_bonds_angstrom": {"In8–O175": 2.43, "O146–Al245": 2.08, "O165–Al213": 2.21, "Al166–H263": 1.85, "Al220–O228": 2.01}}, {"eV_higher": 0.9, "net_spin_moment_mu_B": 0, "new_bonds_angstrom": {"In8–O175": 2.46, "Al143–O184": 2.08, "O165–Al213": 2.23, "Al177–H263": 1.68, "Al220–O228": 2.03}, "broken_bonds_angstrom": {"In99–O184": 2.83}}]}}], "agreement_of_the_functionals": {"formation_energies_of_one_sign": "3 of 3"}, "run_times": ["r²SCAN relaxation in our DFT code, 28 runs (262 to 263 atoms): 101 to 1,414 s each on 16 vCPUs (AMD EPYC, AMD EPYC 9755, Intel Xeon, Intel Xeon Platinum 8375C).", "search of the defect's forms with the learned potential PET-MAD, 2 runs (263 atoms): 322 to 393 s each on 16 vCPUs (Intel Xeon).", "r²SCAN single point with a search for lower states in our DFT code, 4 runs (262 to 263 atoms): 168 to 570 s each on 16 vCPUs (AMD EPYC, AMD EPYC 9755, Intel Xeon).", "r²SCAN rough single points on the proposed forms in our DFT code, 4 runs (263 atoms): 127 to 182 s each on 16 vCPUs (AMD EPYC, Intel Xeon).", "relaxations with a learned potential, and not DFT, 6 runs (263 atoms): 10 to 20 s each on one shared H100.", "HSE06 relaxation in our DFT code, 5 runs (262 to 263 atoms): 233 to 734 s each on 32 vCPUs (AMD EPYC, AMD EPYC 9755, Intel Xeon).", "HSE06 single point with a search for lower states in our DFT code (262 atoms): 54 s on one H200.", "HSE06 single point with a search for lower states in our DFT code, 3 runs (263 atoms): 805 to 1,808 s each on 32 vCPUs (AMD EPYC, Intel Xeon).", "HISS single point with a search for lower states in our DFT code, 3 runs (263 atoms): 61 to 63 s each on one H100.", "HISS single point with a search for lower states in our DFT code (262 atoms): 61 s on one H200.", "TASK single point with a search for lower states in our DFT code, 3 runs (263 atoms): 14 to 20 s each on one H100.", "TASK single point with a search for lower states in our DFT code (262 atoms): 163 s on 16 vCPUs (AMD EPYC).", "r²SCAN relaxation in our DFT code (262 atoms): 15 s on one H100.", "HSE06 relaxation in our DFT code (524 atoms): 54 s on one H200.", "HSE06 relaxation in our DFT code, 3 runs (525 atoms): 45 to 80 s each on one H100."]}